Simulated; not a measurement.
{"formula": "InCrTe2", "space_group": "R-3m", "property": "Bader charges", "method": {"name": "r²SCAN+rVV10, with Bader's analysis of the density", "program": "our DFT code", "known_error": "In our tests on over 100 crystals, our DFT code's and VASP's mean charges of an element differed by 0.01 e in the median, and by about 0.3 e at most, in perchlorates, where our DFT code's match a calculation with all the electrons."}, "notes": ["A Bader charge is not an oxidation state: in a salt it's usually smaller, and in an alloy it also counts how the atoms share the space.", "Our own script averages the atoms' charges, and gives any maximum of the density on a bond between two like atoms of a non-metal or metalloid to those atoms.", "Electrons between the atoms, as in an electride, count as an atom's unless the density has a maximum there.", "The values leave out spin–orbit coupling.", "The remaining notes are on the crystal's structure and ground state.", "r²SCAN+rVV10 can give a metal moments that are too large, or that the real one lacks, and can choose the wrong order.", "r²SCAN puts the magnetic metals Cr, Fe and Co too low in energy beside many of their compounds, so this crystal's energy above the hull may be too high."], "caution": "The crystal's structure or ground state is in some doubt; see the notes after the results.", "values": {"mean_charges_e": {"In": 0.62, "Cr": 0.96, "Te": -0.79}, "mean_basin_volumes_Å3": {"In": 24.3, "Cr": 13.5, "Te": 34.5}}, "structure": {"cell": {"a": 4.179, "c": 21.188}, "sites": [["In", "3a", 0, 0, 0], ["Cr", "3b", 0, 0, 0.5], ["Te", "6c", 0, 0, 0.2364]], "relaxed_in": "r²SCAN+rVV10", "starting_structure": "a calculated one from the Alexandria database"}, "ground_state": {"method": "r²SCAN+rVV10", "program": "our DFT code", "energy_above_hull_meV_per_atom": 52, "magnetic_order": "antiferromagnetic"}, "notes_on_the_results": {"notes": ["The remaining notes are on the crystal's structure and ground state.", "Against the structure on which the magnetic orders were first compared, the lowest one's relaxation strains the crystal by up to 3.4% and shifts atoms by up to 0.05 Å."]}, "run_times": {"this_property": ["Our DFT code, r²SCAN+rVV10 single point with Bader charges (8 atoms, 1,024 k-points, spin-polarised): 28 s on 16 vCPUs (Intel Xeon)."]}}